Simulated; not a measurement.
{"formula": "CaScMgIn", "space_group": "F-43m", "property": "band gap", "method": {"name": "HSE06, without phonons or spin–orbit coupling", "program": "dft", "known_error": "In our tests HSE06 closed several narrow gaps, of up to 0.3 eV, and an optical one of 0.75 eV. A zero can also be false where the real crystal has a lower symmetry."}, "structure": {"cell": {"a": 7.397}, "sites": [["Ca", "4a", 0, 0, 0], ["Sc", "4b", 0.5, 0.5, 0.5], ["Mg", "4c", 0.25, 0.25, 0.25], ["In", "4d", 0.75, 0.75, 0.75]], "relaxed_in": "r²SCAN", "starting_structure": "a calculated one from the Alexandria database"}, "values": {"band_gap_eV": 0.0, "band_gap_with_spin_orbit_eV": null}, "ground_state": {"method": "r²SCAN", "program": "dft", "energy_above_hull_meV_per_atom": 73, "band_gap_eV": 0.0, "magnetic_order": "none"}, "notes_on_the_results": {"notes": ["HSE06 with spin–orbit coupling wasn't run, since so plain a metal would have no gap with it either."]}, "run_times": {"this_property": ["HSE06 single point with band energies (4 atoms, 5×5×5 k-mesh, bands at 5 k-points): 13 s on 16 vCPUs (AMD EPYC)."]}}